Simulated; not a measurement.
{"formula": "La2CdO2S2", "space_group": "P4_2/nmc", "property": "spin–orbit splittings at the band edges", "method": {"name": "r²SCAN with spin–orbit coupling", "program": "dft", "known_error": "In our tests on 11 semiconductors with no atom heavier than tellurium, r²SCAN's split-off energies were typically 5% under the measured ones (in Carrier and Wei, arXiv:cond-mat/0403409), while its gaps are usually too narrow, and its spin splittings have had only one test against measurement (Sakano et al., arXiv:1205.3005)."}, "notes": ["The bands, and so the gap, were made self-consistent with spin–orbit coupling, with no atom moved.", "The crystal has an inversion, which with time reversal keeps every level twofold, so no band's spins are split.", "The remaining notes are on the crystal's structure and ground state.", "The gap in r²SCAN is typically 20 to 30% too narrow, by our tests."], "structure": {"origin_choice": 2, "cell": {"a": 4.002, "c": 18.142}, "sites": [["La", "4d", 0.25, 0.25, 0.0693], ["Cd", "2a", 0.75, 0.25, 0.75], ["O", "4c", 0.75, 0.25, 0.5011], ["S", "4d", 0.25, 0.25, 0.3396]], "relaxed_in": "r²SCAN", "starting_structure": "a calculated one, made by putting other elements into a structure from the Materials Project or the Crystallography Open Database and relaxing it with the learned potential PET-OMat"}, "values": {"r²SCAN_gap_without_the_coupling_eV": 2.91, "r²SCAN_gap_with_the_coupling_eV": 2.88, "valence_top_at": "Γ", "conduction_bottom_at": "Γ", "valence_spin_splitting_meV": 0, "valence_spin_splitting_coefficient_α_eV_Å": 0, "conduction_spin_splitting_meV": 0, "conduction_spin_splitting_coefficient_α_eV_Å": 0}, "ground_state": {"method": "r²SCAN", "program": "dft", "energy_above_hull_meV_per_atom": 26, "magnetic_order": "none"}, "notes_on_the_results": {"notes": ["Without the coupling, neither edge is a threefold level that lies clear of the other bands, so no split-off energy is given."]}, "run_times": {"this_property": ["r²SCAN+SOC single point with band energies (14 atoms, 32 k-points, with a search for the band edges over many further k-points): 9 s on 16 vCPUs (Intel Xeon)."]}}